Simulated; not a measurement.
{"material": "amorphous In₅₉Zn₄₁ oxide", "family": "amorphous oxide semiconductors", "design": {"base": "Zn", "second": "In", "second_percent": 59, "third": null, "third_percent": 0, "fourth": null, "fourth_percent": 0}, "nominal_atomic_percent": {"In": 25.71, "O": 56.43, "Zn": 17.86}, "method": "One cell of this glass, which learned potentials quenched from the melt and DFT then relaxed. One cell's values scatter about the glass's. Springs kept the hot anions from pairing. So fast a quench leaves more disorder than a real glass has, and the composition may really crystallise or unmix. VASP then calculated the cells in r²SCAN+rVV10 at one k-point, without spin. A cell counts as relaxed if no force is over 0.15 eV/Å. A learned potential proposes how the ions follow a strain or a field, and directions in which it slides are pinned. That can leave one cell's modulus a fifth too high. The moduli are Voigt's averages, an upper bound. Neighbours are counted within 1.32 times the cation's usual distance to its three nearest anions, and their means are over the cations. The mean bond length averages each kind of bond's median. The formation energy is from the elements' crystals and molecules, whose runs had their own cutoff and k-meshes, with no correction. The electrons' responses are plain r²SCAN's. The spectrum is of independent electrons on a finer mesh, with the empty bands raised by HSE06's shift. Tauc's line is fitted where α is 30,000 to 200,000 per cm, and no gap is given where it ends well below the cells' lowest transitions. The index is at 633 nm, from ε∞ in a finite field, with that spectrum's dispersion.", "check_against_measurements": {"summary": "Against measurements on dense films and bulk glasses of oxides and oxynitrides, this method's mean error, and its root-mean-square error in a change, were: density 1% low and 5% (45 cases); Young's modulus 18% low and 21% (29 cases); index 1% high and 3% (34 cases); dielectric constant κ 3% low and 37% (76 cases); Tauc gap 13% low and 23% (31 cases, and 1 with no value). Over amorphous materials of all sorts, they were 1% high and 2% for 50 bond lengths, and 1% high and 13% for 53 coordination numbers. No formation energy or thermal conductivity was compared.", "properties": {"density": {"bar": "met", "least_change_taken_as_resolved": "12%"}, "Young's modulus": {"bar": "missed, with an error in a change of 21% (23% among films), against a bar of 11% and 64% for predicting no change", "least_change_taken_as_resolved": "26%"}, "refractive index": {"bar": "missed, with an error in a change of 4.1% among films, against a bar of 3.5% and 19% for predicting no change", "least_change_taken_as_resolved": "7%"}, "dielectric constant κ": {"bar": "missed, with an error in a change of 37% (45% among films), against a bar of 15% and 90% for predicting no change", "least_change_taken_as_resolved": "57%"}, "mean bond length": {"bar": "missed, with an error in a change of 2.7% among films, against a bar of 2% and 22% for predicting no change", "least_change_taken_as_resolved": "4%"}, "mean coordination number": {"bar": "missed, with an error in a change of 13% (15% among films), against a bar of 10% and 69% for predicting no change", "least_change_taken_as_resolved": "17%"}}}, "atoms_in_the_cell": {"In": 26, "O": 57, "Zn": 18}, "density_g_per_cm3": 6.426, "youngs_modulus_gpa": 109.276, "mean_coordination": 5.045, "mean_bond_length_angstrom": 2.102, "formation_energy_ev_per_atom": -1.683, "bulk_modulus_gpa": 108.153, "shear_modulus_gpa": 41.032, "failures": [], "structure_from_the_learned_potential": {"cubic_cell_side_angstrom": 10.997, "positions_angstrom": {"In": [[2.163, 4.077, 5.822], [5.085, 10.073, 7.18], [9.988, 6.898, 9.714], [4.623, 6.43, 3.54], [2.29, 4.925, 9.005], [0.907, 10.909, 1.977], [10.472, 10.53, 10.077], [10.558, 3.428, 8.247], [4.947, 2.21, 7.743], [9.227, 9.619, 4.203], [1.297, 6.833, 3.15], [8.743, 2.015, 3.334], [4.962, 6.973, 9.508], [8.448, 0.957, 7.193], [0.921, 3.487, 3.006], [1.986, 0.319, 7.712], [4.844, 5.349, 6.753], [3.85, 1.714, 2.141], [1.986, 8.01, 8.442], [0.011, 1.056, 5.444], [7.482, 9.221, 9.499], [3.588, 10.512, 10.323], [7.393, 4.032, 9.341], [8.377, 6.6, 3.827], [10.352, 4.393, 0.515], [7.484, 6.98, 6.925]], "O": [[3.187, 6.62, 1.993], [6.395, 5.637, 8.342], [4.682, 0.526, 0.762], [3.109, 9.399, 7.433], [0.245, 1.591, 7.521], [7.522, 4.272, 0.414], [6.103, 2.419, 9.422], [1.15, 5.032, 1.59], [0.622, 9.758, 8.522], [3.442, 3.806, 7.506], [8.773, 5.585, 5.742], [3.013, 1.328, 9.278], [5.809, 6.694, 5.428], [7.145, 3.334, 3.67], [5.317, 8.395, 2.865], [2.756, 10.898, 2.992], [5.402, 10.567, 9.187], [8.542, 3.009, 7.825], [1.594, 2.397, 4.698], [3.771, 0.937, 6.693], [7.697, 0.195, 3.436], [3.391, 8.411, 10.21], [2.826, 7.816, 4.317], [7.062, 10.304, 0.332], [6.203, 8.352, 7.974], [1.562, 10.688, 5.659], [0.915, 8.476, 1.719], [4.512, 3.739, 2.052], [1.51, 10.881, 10.942], [1.095, 6.706, 9.857], [9.493, 4.843, 9.53], [7.942, 8.254, 5.175], [6.564, 7.571, 10.796], [9.495, 8.735, 10.601], [9.003, 7.804, 8.11], [9.982, 3.276, 2.266], [9.595, 10.458, 6.118], [4.678, 1.622, 4.051], [10.327, 7.426, 3.967], [3.492, 6.526, 7.936], [4.933, 9.93, 5.057], [0.669, 7.719, 6.662], [10.033, 0.378, 0.924], [6.762, 6.013, 2.643], [0.825, 3.506, 10.022], [6.046, 3.588, 6.368], [6.513, 0.666, 6.576], [9.22, 2.238, 5.372], [1.821, 2.116, 1.635], [9.518, 6.315, 0.852], [8.691, 10.894, 8.948], [8.409, 8.706, 2.397], [3.798, 5.328, 10.368], [3.935, 4.787, 4.797], [0.79, 4.82, 7.292], [10.491, 0.247, 3.539], [0.918, 5.149, 4.458]], "Zn": [[6.422, 8.795, 1.405], [7.982, 3.747, 5.902], [5.337, 3.361, 4.503], [6.148, 0.482, 4.63], [3.22, 4.86, 1.134], [2.209, 7.575, 0.5], [2.084, 8.823, 5.743], [3.722, 9.349, 3.416], [6.443, 4.027, 1.982], [7.545, 6.198, 0.768], [1.767, 1.916, 10.652], [3.051, 0.781, 4.857], [10.018, 8.136, 1.45], [6.158, 0.856, 10.506], [6.148, 8.553, 4.668], [10.286, 9.038, 7.217], [8.429, 10.632, 1.589], [10.777, 6.173, 5.827]]}}, "structure_relaxed_by_dft": {"cubic_cell_side_angstrom": 10.945, "positions_angstrom": {"In": [[2.147, 4.039, 5.799], [5.066, 10.022, 7.132], [9.943, 6.883, 9.676], [4.6, 6.373, 3.508], [2.273, 4.898, 8.971], [0.902, 10.859, 1.951], [10.426, 10.518, 10.011], [10.496, 3.409, 8.209], [4.892, 2.186, 7.753], [9.183, 9.557, 4.172], [1.28, 6.801, 3.135], [8.701, 2.002, 3.32], [4.939, 6.941, 9.463], [8.398, 0.952, 7.145], [0.918, 3.478, 2.99], [1.979, 0.313, 7.684], [4.813, 5.316, 6.724], [3.826, 1.714, 2.135], [1.974, 7.974, 8.414], [0.013, 1.039, 5.414], [7.443, 9.184, 9.447], [3.593, 10.463, 10.278], [7.361, 4.025, 9.298], [8.34, 6.548, 3.808], [10.265, 4.371, 0.514], [7.448, 6.949, 6.888]], "O": [[3.168, 6.597, 1.969], [6.366, 5.619, 8.307], [4.675, 0.518, 0.776], [3.101, 9.355, 7.407], [0.24, 1.571, 7.501], [7.543, 4.218, 0.428], [6.064, 2.434, 9.41], [1.131, 5.023, 1.574], [0.618, 9.708, 8.483], [3.41, 3.782, 7.486], [8.74, 5.55, 5.719], [3.036, 1.339, 9.231], [5.783, 6.647, 5.396], [7.122, 3.329, 3.677], [5.281, 8.337, 2.836], [2.738, 10.847, 2.961], [5.393, 10.534, 9.136], [8.493, 2.98, 7.804], [1.588, 2.366, 4.669], [3.738, 0.943, 6.654], [7.662, 0.19, 3.408], [3.39, 8.365, 10.166], [2.819, 7.75, 4.296], [7.044, 10.259, 0.324], [6.157, 8.309, 7.933], [1.542, 10.614, 5.631], [0.916, 8.48, 1.726], [4.488, 3.736, 2.047], [1.521, 10.827, 10.87], [1.095, 6.669, 9.833], [9.439, 4.845, 9.467], [7.896, 8.207, 5.146], [6.54, 7.534, 10.74], [9.466, 8.721, 10.556], [8.945, 7.782, 8.08], [9.923, 3.272, 2.272], [9.538, 10.406, 6.074], [4.656, 1.618, 4.026], [10.276, 7.408, 3.933], [3.465, 6.494, 7.895], [4.878, 9.884, 5.015], [0.669, 7.67, 6.647], [9.996, 0.451, 0.89], [6.728, 5.972, 2.631], [0.803, 3.493, 9.978], [6.007, 3.556, 6.371], [6.474, 0.65, 6.531], [9.186, 2.227, 5.352], [1.81, 2.115, 1.624], [9.469, 6.294, 0.865], [8.649, 10.853, 8.898], [8.349, 8.663, 2.378], [3.813, 5.27, 10.305], [3.903, 4.754, 4.77], [0.777, 4.797, 7.262], [10.437, 0.235, 3.505], [0.91, 5.12, 4.44]], "Zn": [[6.422, 8.757, 1.412], [7.932, 3.723, 5.87], [5.315, 3.341, 4.504], [6.118, 0.475, 4.587], [3.186, 4.839, 1.11], [2.185, 7.552, 0.501], [2.085, 8.761, 5.71], [3.69, 9.292, 3.37], [6.415, 3.997, 1.971], [7.505, 6.163, 0.762], [1.775, 1.921, 10.593], [3.047, 0.74, 4.83], [9.974, 8.103, 1.451], [6.154, 0.869, 10.473], [6.1, 8.506, 4.638], [10.233, 9.0, 7.176], [8.42, 10.598, 1.56], [10.731, 6.119, 5.833]]}}, "run_times": ["melt and quench on the learned potential PET-MAD-S 1.6, 6 runs (101 atoms): 1,981 to 3,466 s each on 16 vCPUs (AMD EPYC, Intel Xeon).", "r²SCAN+rVV10 relaxation in VASP, 6 runs (101 atoms): 752 to 2,441 s each on 16 vCPUs (AMD EPYC, Intel Xeon).", "r²SCAN response to a field in VASP, 4 runs (101 atoms): 1,815 to 3,448 s each on 16 vCPUs (AMD EPYC, Intel Xeon).", "r²SCAN+rVV10 force constants in VASP, 4 runs (101 atoms): 1,577 to 2,436 s each on 16 vCPUs (AMD EPYC).", "r²SCAN+rVV10 elastic constants in VASP, 6 runs (101 atoms): 2,340 to 5,459 s each on 16 vCPUs (AMD EPYC, Intel Xeon).", "HSE06 levels in VASP, 4 runs (101 atoms): 219 to 523 s each on 16 vCPUs (AMD EPYC).", "r²SCAN optical spectrum in VASP, 4 runs (101 atoms): 1,130 to 1,701 s each on 16 vCPUs (AMD EPYC, Intel Xeon)."]}